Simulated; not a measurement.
{"formula": "Cd4Se3S", "space_group": "Pmn2_1", "property": "point defect", "of": {"defect": "Se vacancy", "site": ["Se", "2a", 0, 0.1633, 0.6203]}, "method": {"name": "DD-RSH-CAM supercell at one k-point, with the atoms held where r²SCAN+rVV10 left them after a search in PBEsol, and corrected for its size", "program": "VASP 6.6.1, with our DFT code for the band gap and the permittivities, and pydefect 0.10.1 for the correction", "known_error": "Seven anion vacancies' levels were 0.2 eV from measured ones on average."}, "notes": ["The remaining notes are on the crystal's structure and ground state.", "The gap in r²SCAN+rVV10 is typically 20 to 30% too narrow, by our tests."], "caution": "Some of these results are doubtful; see the notes after them.", "structure": {"cell": {"a": 8.544, "b": 7.399, "c": 6.966}, "sites": [["Cd", "2a", 0, 0.1551, 0], ["Cd", "2a", 0, 0.83, 0.4846], ["Cd", "4b", 0.2437, 0.6707, 0.0009], ["Se", "2a", 0, 0.1633, 0.6203], ["Se", "4b", 0.2491, 0.3324, 0.1211], ["S", "2a", 0, 0.8316, 0.1202]], "relaxed_in": "r²SCAN+rVV10", "starting_structure": "a calculated one from the Alexandria database"}, "values": {"host_band_gap_eV": 2.25, "stable_charges": [2, 0], "further_charges_may_be_stable": true, "transition_levels": [{"charges": "+2/0", "above_valence_band_eV": 1.52, "below_conduction_band_eV": 0.72}]}, "ground_state": {"method": "r²SCAN+rVV10", "program": "our DFT code", "energy_above_hull_meV_per_atom": 2, "magnetic_order": "none"}, "notes_on_the_results": {"notes": ["Charges from +2 to 0 were calculated, in a supercell of 48 atoms whose images lie 10.2 Å apart. There, at one mean-value k-point, away from Γ, VASP relaxed eight defect structures with PBEsol, and then, with r²SCAN+rVV10, the best at each charge that the defect held. A relaxation stops, often at its first step in the second functional, once it is predicted to gain under 4 meV more in the first or 8 meV in the second, and that gain is counted. One that runs out of steps may have up to 50 meV left. The size correction (after Kumagai and Oba) uses a static permittivity of 9.2 to 9.8 by axis. Of two sites it is on the one that is lowest at a charge of +2, by 0.04 eV in PBEsol. Its other charges were started only there, and on another site its levels may differ.", "VASP then ran DD-RSH-CAM on three of the defect's structures and on the perfect cell, with the atoms held. Those are the states that were stable in r²SCAN or might become so, and the hybrid hasn't tested any other charge. The valence-band top is the perfect cell's highest level, moved by r²SCAN's step from its k-point to the true top, and the gap of 2.2 eV is DD-RSH-CAM's by our DFT code. DD-RSH-CAM's share of exact exchange falls from 100% at short range to 16% at long range, which is the inverse of the crystal's electronic permittivity, and is half way between at 0.4 Å.", "As the Fermi level rises through the gap, the defect's charge goes from +2 to 0. (+2/0) lies 1.52 eV above the valence-band top and 0.72 eV below the conduction-band bottom. It takes more than one electron at once (negative U), and there the charge +1 lies 0.45 eV higher. No negative state was found to be stable in the gap.", "Counting from the valence-band top, the study from r²SCAN+rVV10's energies, in HSE06's gap of 1.7 eV, has (+2/0) at 0.95 eV. That puts (+2/0) 0.77 eV below HSE06's conduction-band bottom.", "At a charge of +2, its 4 nearest Cd (at first 2.64 Å away) move about 0.65 Å outwards. At a charge of 0, its 4 nearest Cd (at first 2.64 Å away) move by up to 0.6 Å outwards and 0.7 Å inwards.", "No run was made at a negative charge, since the search stops where PBEsol shows no level of the defect's own for more electrons, so such a state isn't ruled out."]}, "run_times": {"this_property": ["Our DFT code, r²SCAN DFPT permittivity and Born charges with their ground state (16 atoms, 54 k-points, 250-point k-mesh for the density and further k-points of its own for the field's response): 12 s on one H100 GPU.", "Our DFT code, RPA@r²SCAN dielectric matrix at one q-point with its ground state (16 atoms, 2 k-points, 1,837 empty bands, 150 eV screening cutoff): 85 s on 16 vCPUs (AMD EPYC).", "Our DFT code, DD-RSH-CAM single point (16 atoms, 36 k-points): 5.3 min on 16 vCPUs (AMD EPYC).", "Our DFT code, r²SCAN single point, 2 runs (16 atoms): 14 s (24 k-points) and 53 s (96 k-points) on 4 vCPUs (AMD EPYC).", "Our DFT code, r²SCAN single point with band energies (16 atoms, 24 k-points, bands at 54 k-points): 22 s on 16 vCPUs (AMD EPYC).", "Our DFT code, r²SCAN single point with band energies, 2 runs (16 atoms, bands at 4 k-points): 22 s (24 k-points) and 43 s (54 k-points) on 4 vCPUs (AMD EPYC).", "Our DFT code, HSE06 single point (16 atoms, 36 k-points): 3.8 min on 16 vCPUs (AMD EPYC).", "Our DFT code, r²SCAN DFPT Γ-point phonons, permittivity and Born charges with their ground state (16 atoms, 54 k-points, 250-point k-mesh for the density and further k-points of its own for the field's response): 6.5 min on 16 vCPUs (AMD EPYC).", "pydefect, finite-size charge corrections, 9 runs: 2 to 3 s each on 4 vCPUs (AMD EPYC), summing to 19 s.", "Its runs, timed or not, include those on the perfect crystal, and the semilocal search for the defect's structures."]}}